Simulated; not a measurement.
{"material": "amorphous SiO₂/largely crystalline HfO₂ with an oxide layer of 75% Ba and 25% Y", "family": "dipole layers between amorphous silica and largely crystalline hafnia", "design": {"dopant": "Ba", "codopant": "Y", "share": 25}, "added_cations_1e14_per_cm2": {"Ba": 5.44, "Y": 1.81}, "method": "Learned potentials made this structure. NEP89 quenched the two films, and PET-MAD relaxed them, and then, with every mass set to 25 u, melted the middle of the stack at 5000 K, held it at 3200 K for 4.5 ps, cooled it to 1400 K in 9 ps and then to 100 K, and relaxed it. r²SCAN at 500 eV (PAW, Γ point, dipole correction) then relaxed it for up to 12 steps, towards 0.12 eV/Å. Atoms tagged 0 stayed where the potentials put them, and those tagged 2 moved as one body. The undoped stacks' and crystalline oxides' values were calculated beforehand in the DFT code, with the same PAW files. A threshold shift is the vacuum step of a blank, which is the same stack with a layer of HfO₂, less this stack's.", "check_against_measurements": "This method missed its check: for six elements, differences between mean shifts were 0.32 V off, where 0.25 was allowed and predicting no change gives 0.44. That supports a large change's direction, and not its size. The other quantities are unchecked. No measured shift was compared for Ba. Measured with Y alone, in other stacks: −0.14 V for 0.1 nm of its oxide, and −0.22 V for 0.7 nm (Zheng et al., IEEE Transactions on Electron Devices, 2022).", "limits": "There is no silicon channel, gate metal or fixed charge, and the layer was put at the interface by hand. The potentials have no explicit long-range electrostatics. PET-MAD's energies favour large dipoles more than r²SCAN's do, so it probably exaggerates differences between layers. The slab's free faces can set its gap. The melt's height is fixed by an assumed volume for each oxide, which the added thickness mostly repeats.", "note": "This is one small glass. Its step scatters from glass to glass by 0.6 to 1.2 V, depending on the layer, so only the mean of many is a prediction. A state's shares are as the DFT code divides it among the atoms, and another division would give other shares.", "zero_of_the_shifts": "The blank only adds HfO₂ to HfO₂, which should shift nothing, yet its vacuum step lies 0.26 ± 0.05 V from that of the stack with no layer, for an unknown cause. So the zero of these shifts is unsure by about that much, and those from the blank were mostly more negative than the measured ones.", "threshold_shift_of_all_cells_V": {"mean": -1.22, "standard_error": 0.086, "cells": 128, "mean_from_the_stack_with_no_layer": -0.955}, "r2SCAN": {"vacuum_step_hafnia_less_silica_eV": -0.162, "slab_gap_eV": 3.93, "highest_filled_state_shares": {"O": 0.95, "Si": 0.0, "Hf": 0.05, "Y": 0.0, "Ba": 0.0}, "lowest_empty_state_shares": {"O": 0.66, "Si": 0.26, "Hf": 0.01, "Y": 0.0, "Ba": 0.07}, "threshold_shift_V": -1.629, "largest_force_left_eV_per_angstrom": 0.116, "dopants": {"Ba": {"effective_coordination_number": 5.84, "oxygen_bond_angstrom": 2.709, "share_of_its_oxygens_on_Si": 0.55, "share_of_its_oxygens_on_Hf": 0.58}, "Y": {"effective_coordination_number": 4.96, "oxygen_bond_angstrom": 2.254, "share_of_its_oxygens_on_Si": 0.25, "share_of_its_oxygens_on_Hf": 0.75}}, "Si_O_Si_bridges": 40, "oxygens_on_one_Si": 15, "O_O_bonds": 0}, "structure_from_the_learned_potentials": {"cell_angstrom": [10.5, 10.5, 30.0], "elements": "O O Si O Si O Si O O O O Si O Si O O Si O O O O O O Si O O O O Si O O O Si Si Si O O Si O O Si O Si O O Si Si O O Si O Si Si O Si Si O O O O O O O O O O O Si O O Si Si Hf O O Hf O Hf Hf O O O O O O Hf O Hf O O O O O Hf Hf O Hf Hf O O Hf Hf O O Hf Hf Hf O O Hf O Hf O O O O O O Hf Hf O O O Hf O Hf O O O O O O O O O O O O Hf O O O Hf Hf O O O Y Ba O Ba O O Ba Y Ba O O Ba O Ba", "tags": "11100011000100101010111111001111011110100100110001010000101110011011010122222211221222221121222212211121121121211122221212121121112111112112112111111111111111111", "positions_angstrom": [[7.472, 2.704, 10.511], [2.402, 8.779, 12.19], [2.248, 6.059, 16.188], [10.055, 2.446, 9.268], [4.059, 4.326, 6.318], [10.076, 6.903, 8.11], [5.397, 9.851, 11.29], [0.818, 1.491, 13.385], [9.13, 8.247, 6.231], [6.52, 6.773, 8.073], [8.006, 0.011, 6.163], [1.458, 8.996, 10.944], [5.602, 4.932, 6.252], [1.937, 6.441, 6.01], [1.472, 7.637, 10.007], [5.473, 0.71, 6.9], [5.728, 3.905, 14.131], [7.048, 4.171, 8.305], [6.554, 5.077, 10.832], [9.766, 10.467, 8.016], [8.753, 0.147, 10.377], [5.732, 8.518, 10.366], [1.755, 10.445, 10.184], [2.953, 0.949, 9.742], [4.999, 3.331, 9.666], [8.799, 4.886, 12.331], [3.003, 5.303, 5.472], [2.064, 6.485, 7.635], [8.395, 9.053, 14.014], [6.625, 3.144, 12.776], [2.92, 5.028, 10.421], [6.442, 3.539, 15.475], [3.913, 1.186, 6.744], [7.26, 4.817, 12.296], [7.362, 1.882, 11.902], [8.765, 1.734, 12.652], [1.035, 5.301, 17.02], [9.46, 9.825, 6.526], [4.198, 3.667, 13.838], [7.665, 1.368, 8.358], [1.809, 9.397, 6.267], [8.212, 7.985, 9.971], [6.841, 5.403, 7.249], [6.835, 9.361, 8.276], [6.243, 5.378, 13.464], [6.524, 3.807, 9.773], [6.793, 7.977, 9.132], [0.389, 10.054, 5.742], [3.007, 0.001, 6.035], [9.804, 1.396, 13.902], [3.948, 2.685, 6.026], [3.491, 3.944, 9.43], [1.074, 7.456, 8.471], [0.328, 6.162, 5.705], [9.141, 1.09, 9.032], [9.542, 6.713, 6.583], [9.403, 10.328, 14.277], [3.537, 4.511, 7.799], [4.24, 0.267, 10.548], [9.611, 2.354, 15.183], [1.975, 6.184, 14.624], [3.166, 1.264, 8.19], [1.465, 8.93, 7.83], [6.426, 0.58, 11.737], [4.984, 9.299, 12.77], [2.218, 7.992, 5.505], [6.939, 9.302, 14.631], [8.859, 9.133, 10.974], [8.254, 5.712, 6.47], [2.699, 2.52, 10.183], [6.946, 0.243, 7.406], [5.336, 9.359, 14.422], [9.741, 8.872, 24.091], [2.738, 2.375, 22.522], [7.987, 4.779, 24.517], [7.99, 0.965, 23.002], [9.736, 2.377, 22.519], [4.489, 0.965, 23.005], [4.532, 4.453, 18.343], [7.984, 1.584, 20.83], [2.738, 7.623, 22.506], [0.99, 10.017, 24.523], [9.779, 6.63, 18.771], [7.993, 10.021, 24.523], [9.74, 5.096, 22.703], [6.24, 8.874, 24.095], [6.238, 10.35, 22.713], [0.991, 6.211, 22.985], [4.343, 2.687, 17.331], [4.222, 3.312, 19.994], [4.486, 10.02, 24.528], [1.146, 8.577, 19.857], [9.745, 7.623, 22.503], [2.74, 3.628, 24.104], [6.239, 3.632, 24.099], [7.987, 2.335, 24.474], [5.359, 0.913, 16.97], [9.738, 3.629, 24.101], [9.741, 10.35, 22.707], [9.346, 4.182, 19.623], [0.733, 5.084, 19.079], [7.762, 5.526, 18.999], [4.491, 2.333, 24.479], [4.508, 0.956, 20.931], [4.584, 7.605, 17.131], [0.99, 0.964, 23.001], [9.796, 2.257, 20.188], [0.928, 6.177, 20.832], [0.989, 7.575, 24.461], [9.794, 7.893, 20.405], [0.99, 4.773, 24.519], [2.718, 1.862, 20.295], [9.502, 1.664, 18.288], [1.283, 3.174, 19.381], [6.24, 5.096, 22.697], [7.992, 7.581, 24.456], [6.235, 2.376, 22.518], [2.741, 5.093, 22.705], [2.782, 7.132, 20.348], [7.99, 6.214, 22.983], [4.522, 6.552, 20.942], [4.491, 4.778, 24.519], [9.136, 7.836, 14.788], [2.739, 8.872, 24.093], [0.881, 1.166, 20.924], [9.232, 7.237, 16.79], [0.985, 2.33, 24.476], [5.739, 6.227, 18.244], [8.64, 9.355, 19.93], [2.78, 5.504, 19.096], [6.241, 7.626, 22.504], [2.034, 10.388, 16.303], [6.591, 3.825, 18.997], [6.232, 0.852, 18.886], [10.348, 8.932, 17.318], [7.721, 8.068, 17.511], [4.493, 7.58, 24.456], [5.244, 9.438, 17.322], [6.066, 2.202, 20.301], [2.739, 10.348, 22.709], [8.041, 6.561, 20.714], [4.808, 0.303, 14.961], [4.49, 6.212, 22.984], [1.858, 9.356, 17.995], [2.415, 7.63, 16.764], [2.54, 0.608, 18.795], [10.402, 8.967, 11.403], [8.198, 3.035, 16.642], [3.298, 1.43, 13.1], [8.427, 5.295, 17.076], [0.277, 3.784, 11.092], [3.75, 5.513, 16.611], [7.252, 1.065, 16.534], [6.0, 8.805, 20.233], [8.433, 10.227, 17.945], [1.574, 2.238, 16.734], [3.571, 8.278, 18.872], [8.116, 8.91, 12.407], [3.682, 6.356, 12.632], [4.654, 8.036, 15.061], [1.253, 8.825, 14.511]]}, "structure_after_r2SCAN": {"cell_angstrom": [10.5, 10.5, 30.0], "elements": "O O Si O Si O Si O O O O Si O Si O O Si O O O O O O Si O O O O Si O O O Si Si Si O O Si O O Si O Si O O Si Si O O Si O Si Si O Si Si O O O O O O O O O O O Si O O Si Si Hf O O Hf O Hf Hf O O O O O O Hf O Hf O O O O O Hf Hf O Hf Hf O O Hf Hf O O Hf Hf Hf O O Hf O Hf O O O O O O Hf Hf O O O Hf O Hf O O O O O O O O O O O O Hf O O O Hf Hf O O O Y Ba O Ba O O Ba Y Ba O O Ba O Ba", "tags": "11100011000100101010111111001111011110100100110001010000101110011011010122222211221222221121222212211121121121211122221212121121112111112112112111111111111111111", "positions_angstrom": [[7.375, 2.722, 10.477], [2.298, 8.933, 12.169], [1.715, 6.097, 15.889], [10.055, 2.446, 9.268], [4.059, 4.326, 6.318], [10.076, 6.903, 8.11], [5.288, 9.828, 11.199], [0.52, 1.465, 13.466], [9.13, 8.247, 6.231], [6.52, 6.773, 8.073], [8.006, 0.011, 6.163], [1.353, 9.064, 10.921], [5.602, 4.932, 6.252], [1.937, 6.441, 6.01], [1.431, 7.69, 10.011], [5.473, 0.71, 6.9], [5.42, 3.918, 13.994], [7.048, 4.171, 8.305], [6.495, 5.125, 10.8], [9.766, 10.467, 8.016], [8.72, 0.148, 10.345], [5.684, 8.506, 10.287], [1.598, 10.515, 10.15], [2.851, 0.96, 9.715], [4.928, 3.386, 9.673], [8.647, 4.877, 12.389], [3.003, 5.303, 5.472], [2.064, 6.485, 7.635], [8.091, 9.038, 13.912], [6.432, 3.168, 12.713], [2.76, 5.042, 10.353], [5.966, 3.495, 15.391], [3.913, 1.186, 6.744], [7.108, 4.836, 12.303], [7.164, 1.909, 11.852], [8.56, 1.724, 12.587], [0.375, 5.526, 16.697], [9.46, 9.825, 6.526], [3.924, 3.727, 13.533], [7.665, 1.368, 8.358], [1.809, 9.397, 6.267], [8.211, 7.969, 9.947], [6.841, 5.403, 7.249], [6.835, 9.361, 8.276], [6.035, 5.392, 13.414], [6.457, 3.851, 9.76], [6.793, 7.977, 9.132], [0.389, 10.054, 5.742], [3.007, 0.001, 6.035], [9.478, 1.39, 13.908], [3.948, 2.685, 6.026], [3.407, 3.952, 9.421], [1.074, 7.456, 8.471], [0.328, 6.162, 5.705], [9.141, 1.09, 9.032], [9.542, 6.713, 6.583], [9.035, 10.331, 14.286], [3.537, 4.511, 7.799], [4.102, 0.198, 10.469], [9.194, 2.357, 15.148], [1.501, 6.19, 14.312], [3.166, 1.264, 8.19], [1.465, 8.93, 7.83], [6.253, 0.601, 11.651], [4.873, 9.191, 12.62], [2.218, 7.992, 5.505], [6.643, 9.218, 14.565], [8.78, 9.15, 10.946], [8.254, 5.712, 6.47], [2.629, 2.527, 10.159], [6.946, 0.243, 7.406], [5.05, 9.276, 14.27], [9.11, 8.945, 23.809], [2.106, 2.448, 22.24], [7.355, 4.852, 24.236], [7.359, 1.038, 22.721], [9.104, 2.45, 22.238], [3.857, 1.038, 22.724], [3.978, 4.43, 18.017], [7.35, 1.628, 20.561], [2.107, 7.696, 22.224], [0.358, 10.09, 24.241], [9.249, 6.613, 18.527], [7.361, 10.094, 24.242], [9.108, 5.168, 22.421], [5.609, 8.947, 23.813], [5.607, 10.423, 22.432], [0.36, 6.284, 22.704], [3.762, 2.652, 17.026], [3.602, 3.376, 19.683], [3.855, 10.093, 24.247], [0.559, 8.584, 19.587], [9.113, 7.696, 22.221], [2.109, 3.701, 23.822], [5.608, 3.704, 23.817], [7.356, 2.408, 24.193], [4.853, 0.886, 16.763], [9.106, 3.702, 23.82], [9.11, 10.422, 22.426], [8.737, 4.142, 19.206], [0.157, 5.102, 18.815], [7.166, 5.678, 18.602], [3.859, 2.406, 24.197], [3.889, 1.045, 20.659], [4.068, 7.627, 16.902], [0.358, 1.037, 22.72], [9.159, 2.256, 19.897], [0.33, 6.181, 20.556], [0.358, 7.648, 24.18], [9.193, 7.903, 20.129], [0.358, 4.846, 24.238], [2.094, 1.924, 20.045], [8.919, 1.503, 18.063], [0.699, 3.19, 19.054], [5.608, 5.169, 22.416], [7.361, 7.654, 24.175], [5.603, 2.449, 22.237], [2.11, 5.166, 22.424], [2.187, 7.158, 20.057], [7.359, 6.287, 22.702], [3.918, 6.617, 20.656], [3.86, 4.85, 24.238], [8.832, 7.761, 14.54], [2.108, 8.945, 23.812], [0.258, 1.232, 20.656], [8.919, 7.016, 16.471], [0.354, 2.403, 24.194], [5.158, 6.238, 17.936], [8.055, 9.347, 19.567], [2.181, 5.557, 18.772], [5.61, 7.699, 22.223], [1.749, 10.393, 16.088], [6.002, 3.895, 18.68], [5.56, 0.955, 18.652], [9.905, 8.879, 16.975], [7.349, 7.756, 17.272], [3.862, 7.653, 24.175], [4.931, 9.371, 17.115], [5.447, 2.306, 20.046], [2.108, 10.421, 22.428], [7.448, 6.593, 20.393], [4.462, 0.209, 14.737], [3.858, 6.285, 22.703], [1.328, 9.375, 17.762], [1.962, 7.65, 16.453], [1.902, 0.63, 18.585], [10.306, 8.958, 11.427], [7.726, 2.958, 16.636], [2.996, 1.397, 13.032], [7.983, 5.199, 16.761], [0.137, 3.784, 11.188], [3.155, 5.442, 16.322], [6.738, 1.013, 16.321], [5.404, 8.942, 20.001], [7.938, 10.014, 17.514], [1.099, 2.23, 16.502], [3.016, 8.348, 18.6], [7.906, 8.98, 12.299], [3.459, 6.388, 12.55], [4.299, 7.964, 14.842], [0.883, 8.87, 14.308]]}, "run_times": ["melt and quench of 2 cells with the learned potential PET-MAD, 64 runs (161 atoms): 1,936 to 6,638 s each on 4 vCPUs (AMD EPYC, Intel Xeon).", "r²SCAN relaxation, 128 runs (161 atoms): 107 to 960 s each on 16 vCPUs (AMD EPYC, Intel Xeon).", "HSE06 single point, 4 runs (161 atoms): 423 to 945 s each on 16 vCPUs (AMD EPYC, Intel Xeon)."]}